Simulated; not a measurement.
{"formula": "CuSc2NpO8", "space_group": "C2/m", "property": "relaxed structure and formation energy", "method": {"name": "r²SCAN", "program": "dft", "known_error": "On compounds of Pa to Cm in our tests, with or without rVV10, it missed over 50 measured formation enthalpies by 0.07 to 0.08 eV per atom and 147 volumes by 2.2% on average."}, "notes": ["A learned potential took the relaxation's first steps, and DFT finished it. No distortion of lower symmetry was looked for, except any that an order of spins or orbitals brings, so the crystal may be unstable against one.", "The values with spin–orbit coupling rest on a further run, with no atom moved. All the others leave it out. With Pa to Cm we haven't tested the coupling's effect on the formation energy against measurement, and it can differ much between functionals and between programs.", "The hull is built from a list of measured and predicted phases of these elements, in the same method. Most of those were relaxed by a learned potential and then loosely by DFT, which in a few left the potential's cell as it was.", "In our tests the cohesive energies of 22 transition metals missed by 0.4 eV per atom on average, and a compound carries its elements' errors in proportion.", "In our tests the cohesive energies of Th to Cm missed by up to 1 eV per atom.", "A label such as O1 counts that element's sites, in the structure's order.", "The formation energy is relative to fcc Cu, hcp Sc (ferromagnetic in r²SCAN, unlike the real metal; the moments lower that metal by about 40 meV per Sc atom), α-Np and O₂ molecules.", "Our list of phases has no other structure of this formula, so none was compared.", "Neptunium has no stable isotope, so this crystal is radioactive.", "Where empty 5f levels set the gap, that in r²SCAN can be far narrower than a hybrid functional's, and we haven't tested it against measurement."], "caution": "Some of these results are doubtful; see the notes after them.", "structure": {"cell": {"a": 6.999, "b": 6.465, "c": 6.535, "beta": 97.35}, "sites": [["Cu", "2a", 0, 0, 0], ["Sc", "4i", 0.4658, 0, 0.227], ["Np", "2c", 0, 0, 0.5], ["O", "4g", 0, 0.2901, 0], ["O", "4h", 0, 0.3052, 0.5], ["O", "4i", 0.172, 0, 0.2355], ["O", "4i", 0.2142, 0, 0.6988]], "relaxed_in": "r²SCAN", "before_relaxation": {"source": "a calculated one from the Alexandria database", "space_group": "C2/m", "cell": {"a": 7.078, "b": 6.539, "c": 6.578, "beta": 97.13}, "sites": [["Cu", "2a", 0, 0, 0], ["Sc", "4i", 0.4667, 0, 0.2279], ["Np", "2c", 0, 0, 0.5], ["O", "4g", 0, 0.2921, 0], ["O", "4h", 0, 0.3049, 0.5], ["O", "4i", 0.1714, 0, 0.2377], ["O", "4i", 0.2161, 0, 0.6984]]}}, "values": {"formation_energy_eV_per_atom": -2.649, "energy_above_hull_meV_per_atom": 109, "cohesive_energy_eV_per_atom": 5.9, "band_gap_eV": 0.59, "gap_is_direct": false, "least_direct_gap_eV": 0.82, "density_g_per_cm3": 5.87, "volume_Å3_per_atom": 12.22, "magnetic_order": "none", "formation_energy_with_spin_orbit_eV_per_atom": -2.681, "band_gap_with_spin_orbit_eV": 0.54, "least_direct_gap_with_spin_orbit_eV": 0.73, "dimensions_of_bonding": 3, "is_polar": false, "nearest_neighbours_Å": {"Cu–O": 1.83, "Np–O": 1.85, "Sc–O": 2.05}, "neighbours": {"Cu": "6 O (2 at 1.83, 2 at 1.88 and 2 at 2.62 Å) [CuO₄ square]", "Sc": "6 O at 2.05 to 2.23 Å [ScO₆ octahedron, angles 71 to 103°]", "Np": "6 O (2 at 1.85, 2 at 1.97 and 2 at 2.23 Å) [NpO₆ octahedron, uneven bonds, angles 86 to 94°]", "O1": "1 Cu at 1.88 Å and 2 Sc at 2.05 Å", "O2": "1 Np at 1.97 Å and 2 Sc at 2.17 Å", "O3": "1 Cu at 1.83 Å, 1 Sc at 2.06 Å and 1 Np at 2.23 Å", "O4": "1 Np at 1.85 Å, 1 Sc at 2.23 Å and 1 Cu at 2.62 Å"}, "shortest_distances_of_other_pairs_Å": {"Sc–Sc": 3.07, "Cu–Np": 3.27, "Cu–Sc": 3.4, "Sc–Np": 3.69}, "lowest_mixture_of_other_formulas": [{"formula": "Sc2NpO6", "space_group": "P4_2/mnm", "share_of_atoms": 0.75, "formation_energy_eV_per_atom": -3.502, "structure_is_from": "Alexandria"}, {"formula": "Cu3O4", "space_group": "P2_1/c", "share_of_atoms": 0.194, "formation_energy_eV_per_atom": -0.668, "structure_is_by_analogy": true}, {"formula": "O2", "space_group": "C2/m", "share_of_atoms": 0.056, "formation_energy_eV_per_atom": -0.028, "structure_is_from": "the Materials Project"}], "energy_above_that_mixture_meV_per_atom": 109}, "notes_on_the_results": {"notes": ["With a gap as narrow as this crystal's, r²SCAN can put the wrong valley lowest, as it does in Ge.", "Through its 6 O, Cu shares edges with 2 Np, and corners with 8 Sc. Through its 6 O, Sc shares edges with 2 Sc, and corners with 4 Cu and 4 Np. Through its 6 O, Np shares edges with 2 Cu, and corners with 8 Sc.", "No moments survive from a start with parallel spins.", "The band gap is indirect, from a point near k = (0.24, 0, −0.19) to the zone-boundary point k = (1, 0, −0.5). The least direct gap lies at a point near k = (0.66, 0, −0.39). Here k is in the reciprocal axes of the conventional cell."]}, "run_times": {"relaxation_and_ground_state": ["The learned potential PET-OMat, first guess at the structure, which DFT may not use (12 atoms): 9 s on 4 vCPUs (AMD EPYC).", "r²SCAN single point, 4 runs (12 atoms): from 19 s (96 k-points) to 52 s (64 k-points, spin-polarised) on 4 vCPUs (Intel Xeon), summing to 2.5 min.", "r²SCAN single point (12 atoms, 64 k-points, spin-polarised): 51 s on 16 vCPUs (Intel Xeon).", "r²SCAN relaxation (12 atoms, 147 k-points, 8 steps): 20 s on 16 vCPUs (AMD EPYC).", "r²SCAN single point with band energies (12 atoms, 192 k-points, bands at 234 k-points): 67 s on 16 vCPUs (Intel Xeon).", "r²SCAN single point with band energies, 2 runs (12 atoms, 192 k-points): 31 s (bands at 41 k-points) and 33 s (bands at 15 k-points) on 4 vCPUs (Intel Xeon).", "r²SCAN+SOC single point with band energies (12 atoms, 96 k-points, bands at 14 k-points): 38 s on 16 vCPUs (Intel Xeon).", "Together these used 62 vCPU-minutes."]}}